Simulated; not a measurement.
{"formula": "Sn3Te2Se", "space_group": "Immm", "property": "optical response and colour of a metal", "method": {"name": "r²SCAN+rVV10", "program": "dft", "known_error": "In our tests on 21 metals, its reflectance near 633 nm missed the measured one by 4 percentage points in the median, but by 19 to 28 in copper, TiN and AuAl₂, and in an earlier test by 38 in VN."}, "notes": ["The spectrum is that of independent particles, without local fields or spin–orbit coupling. The free electrons' damping isn't calculated, but taken as 0.1 eV. The transitions between bands are smeared by 0.1 eV, and their lifetimes, which would smooth peaks and dips, are left out.", "A reflectance is a flat surface's at normal incidence, and the colour is that of its mirror reflection in daylight. They and ε are means over polarisations. The film is free-standing and has that mean ε, and the sunlight is AM1.5G. The sphere is far smaller than the wavelength, and a value for a range is a mean over photon energy.", "The remaining notes are on the crystal's structure and ground state.", "The ground state's two gaps alone don't show whether spin–orbit coupling has inverted the bands."], "caution": "Some of these results are doubtful; see the notes after them.", "values": {"unscreened_plasma_energy_of_free_electrons_eV": null, "polarisation_of_plasmon_and_onset": "none, as they are those of the mean ε", "lowest_plasmon_eV": null, "interband_onset_eV": null, "reflectance_percent": {"450 nm": 69, "550 nm": 72, "633 nm": 72, "650 nm": 71}, "permittivity_at_633_nm": {"ε1": -12, "ε2": 57}, "interband_ε2": {"0.5 eV": 14, "0.75 eV": 24, "1 eV": 39, "1.25 eV": 52, "1.5 eV": 55, "2 eV": 52, "3 eV": 17, "5 eV": 2.6}, "plasmonic_quality_−ε1/ε2_at_633_nm": 0.22, "colour_CIELAB": {"L*": 88, "a*": 0, "b*": 2, "C*": 2}, "sunlight_absorbed_by_an_opaque_piece_percent": 33, "daylight_through_a_10_nm_film_percent": 10, "width_of_hyperbolic_range_eV": 0.0, "absorption_of_a_small_sphere_in_water_um2_per_um3": {"400 to 700 nm": 8.5, "700 to 1350 nm": 1.9}, "mean_interband_ε2_from_800_to_2500_nm": 38}, "structure": {"cell": {"a": 4.396, "b": 6.24, "c": 13.161}, "sites": [["Sn", "2a", 0, 0, 0], ["Sn", "4i", 0, 0, 0.3438], ["Te", "4j", 0.5, 0, 0.1712], ["Se", "2d", 0.5, 0, 0.5]], "relaxed_in": "r²SCAN+rVV10", "starting_structure": "a calculated one from the Alexandria database"}, "ground_state": {"method": "r²SCAN+rVV10", "program": "dft", "energy_above_hull_meV_per_atom": 29, "magnetic_order": "none"}, "notes_on_the_results": {"notes": ["In this method it is a semimetal, whose few free carriers depend on how the Fermi level is smeared. Their plasma energy comes out about 0.4 eV, which is too rough to count as a value, and the plasmon gets none either.", "Up to 8 eV, the mean ε₂ of the transitions between bands has local peaks of 62 at 1.8 eV and 4.9 at 7.2 eV. It is already over 1 at 0.3 eV, the lowest energy that is looked at, so no onset is given.", "At 633 nm, depending on the polarisation, it reflects 72% along a, 70% along b and 74% along c, a contrast of 3 points by the unrounded values.", "The absorption of a small sphere of it in water has no strong, clear peak between 0.5 and 5 eV, but rises to 209 μm² per μm³ by 5 eV. The sphere's plasmon needs ε₁ near −3.5 and a small ε₂.", "The remaining notes are on the crystal's structure and ground state.", "Another structure of this formula, one from the Materials Project in space group P-3m1, lies 9 meV per atom below the crystal.", "The ground state's bands, in r²SCAN+rVV10, touch or overlap only slightly, and that functional can close a real gap."]}, "run_times": {"this_property": ["r²SCAN+rVV10 single point with independent-particle optics (6 atoms, 200 k-points, 100-point k-mesh for the optics, 95 bands, k·p interpolation between the k-points): 77 s on 4 vCPUs (Intel Xeon)."]}}